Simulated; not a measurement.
{"formula": "Cd6NiO8", "space_group": "Fm-3m", "property": "refractive index and optical absorption", "method": {"name": "r²SCAN+U by independent particles, moved to HSE06's gap, without excitons, local fields, phonons or spin–orbit coupling", "program": "dft"}, "notes": ["The onsets share the error of HSE06's gap. In our tests on eight compounds of Cr, Fe, Co or Ni without moments, HSE06's gap was always wider than the measured one, by 0.5 to 2.3 eV, about as much as it lay above plain r²SCAN's.", "The remaining notes are on the crystal's structure and ground state.", "In a compound of low-spin Fe, Co or Ni without moments, the gap in r²SCAN+U can be too wide as well as too narrow."], "caution": "Some of these results are doubtful; see the notes after them.", "structure": {"cell": {"a": 9.232}, "sites": [["Cd", "24d", 0, 0.25, 0.25], ["Ni", "4a", 0, 0, 0], ["O", "8c", 0.25, 0.25, 0.25], ["O", "24e", 0.2068, 0, 0]], "relaxed_in": "r²SCAN+U (U = 2.4 eV on Ni)", "starting_structure": "a calculated one from the Open Quantum Materials Database"}, "values": {"refractive_index_at_long_wavelengths": 2.29, "electronic_permittivity": 5.26, "refractive_index_at_589_nm": 2.48, "abbe_number": null, "onset_of_direct_absorption_at_1_per_μm_eV": 2.47, "onset_above_band_gap_eV": 0.74, "onset_of_direct_absorption_at_10_per_μm_eV": 3.11, "direct_absorption_at_589_nm_per_μm": 0.081, "efficiency_of_an_ideal_solar_cell_0.5_μm_thick_by_direct_absorption_percent": 10.1}, "ground_state": {"method": "r²SCAN+U", "program": "dft", "energy_above_hull_meV_per_atom": 26, "magnetic_order": "none"}, "notes_on_the_results": {"notes": ["The shift to HSE06's gap, of 0.92 eV, is probably set by d or f levels. It would then be false for the other transitions, and this spectrum far from the real one.", "Every transition is moved up by 0.92 eV, which makes the least direct gap 1.73 eV, as in HSE06. That is also its band gap.", "The transition across r²SCAN+U's least direct gap, at Γ, is forbidden or nearly so: its Kane energy 2|p|²/m is under 0.01 eV. The first transition at that point whose mean Kane energy is 1 eV or more lies 1.50 eV higher.", "Direct absorption that is under 1 per μm, but can still matter in a thick piece, begins at the least direct gap of 1.73 eV.", "Up to 9 eV, the mean ε₂, smoothed by 0.1 eV, has peaks of 4.8 at 3.9 eV, 7.6 at 5.0 eV and 3.7 at 8.3 eV.", "Light of 589 nm lies above the direct gap, so the index there is the real part of a complex one, which we haven't tested and which can change fast with the wavelength. The index rises by 0.1802 from 656 to 486 nm, for an Abbe number of 8.2, which doesn't count, since the crystal absorbs at or near those wavelengths.", "Sunlight (AM1.5G) offers 21.7 mA/cm² above the band gap of 1.73 eV, of which a film 500 nm thick on a mirror, with no reflection at its front, absorbs 7.8. With only the radiative loss of a perfect absorber with that gap, a film's efficiency would be 10.1%. That is as uncertain as the absorption near the edge.", "The shift exceeds the gap that it corrects, so the strength of the absorption near the edge is uncertain.", "If this gap lies between the filled and the empty d levels of Ni, HSE06 may overstate it, since in pyrite it sets such levels over 1 eV farther apart than GW does (Zhang and Jiang, 2021, Front. Chem. 9, 747972). The onsets would then be too high, and the index too low."], "on_the_method": {"known_error": "In our test on pyrite, in which so large a shift was set by d levels, this method put the edge of absorption over 1 eV too high."}}, "run_times": {"this_property": ["HSE06 single point (15 atoms, 4×4×4 k-mesh): 33 s on 16 vCPUs (Intel Xeon).", "r²SCAN+U single point with independent-particle optics (15 atoms, 6×6×6 k-mesh, 142 bands, k·p interpolation between the k-points): 58 s on 4 vCPUs (Intel Xeon).", "r²SCAN+U single point with independent-particle optics (15 atoms, 6×6×6 k-mesh, 1 k-point for the optics, 25 empty bands): 25 s on 4 vCPUs (Intel Xeon).", "Together these used 14 vCPU-minutes."]}}